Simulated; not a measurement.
{"formula": "Sr4ZnFe3O12", "space_group": "Im-3m", "property": "magnetocrystalline anisotropy and orbital moments", "method": {"name": "r²SCAN with spin–orbit coupling, by second variation with a local stand-in for r²SCAN's exchange–correlation kernel in the spins' response", "program": "dft", "known_error": "On 20 ferromagnetic metals in our tests, given their measured structures and orders, it had the measured easy direction for 15 and the anisotropy constant within a factor of two for 10, but another order can reverse its sign."}, "notes": ["The finest k-mesh has 216 points, with 131 empty bands and a smearing of 0.1 eV.", "By its cubic symmetry the crystal has no anisotropy of second order.", "An element's sites are numbered as they come in the structure.", "The remaining notes are on the crystal's structure and ground state.", "r²SCAN+U can choose the wrong magnetic order, or give one to a crystal that really has none."], "caution": "The crystal's structure or ground state is in some doubt; see the notes after the results.", "values": {"anisotropy_constant_MJ_per_m3": null}, "structure": {"cell": {"a": 7.712}, "sites": [["Sr", "8c", 0.25, 0.25, 0.25], ["Zn", "2a", 0, 0, 0], ["Fe", "6b", 0, 0.5, 0.5], ["O", "12d", 0.25, 0, 0.5], ["O", "12e", 0.2631, 0, 0]], "relaxed_in": "r²SCAN+U (U = 2.5 eV on Fe)", "starting_structure": "a calculated one from the Alexandria database"}, "ground_state": {"method": "r²SCAN+U", "program": "dft", "energy_above_hull_meV_per_atom": 31, "magnetic_order": "ferromagnetic"}, "notes_on_the_results": {"notes": ["None of the figures below is given as a value, since it is an oxide or a halide that comes out as a metal, which is often false and then spoils the anisotropy.", "Spin–orbit coupling is added to the collinear state by second variation. In r²SCAN the spin moments within atomic spheres are Zn −0.03, Fe 2.75, O1 0.08, O2 0.11 μB. This calculation leaves out the U, so its moments and gap differ from the ground state's. The net spin moment gives μ₀M = 0.53 T.", "Orbital moments within atomic spheres, in second variation, with the spins along a, and positive where parallel to the atom's spin: Zn 0.003; Fe 0.004; O1 0.002; O2 0.002 μB.", "The remaining notes are on the crystal's structure and ground state.", "The crystal comes out as a metal with its U, which suits insulators: a U favours moments, and an order of charges or orbitals that would open a gap can be missed."]}, "run_times": {"this_property": ["r²SCAN single point with force-theorem magnetic anisotropy (20 atoms, 6×6×6 k-mesh, spin-polarised): 30 s on 16 vCPUs (AMD EPYC)."]}}